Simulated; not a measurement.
{"material": "PtPb₄ on InGaP₂(001)", "family": "metallic compounds on III–V and II–VI semiconductors", "design": {"semiconductor": "InGaP2", "face": "(001)", "contact": "PtPb4"}, "name": "PtPb₄ on InGaP₂(001)", "semiconductor": "InGaP2", "semiconductor_face": "(001)", "contact": "PtPb4", "contact_structure": "relaxed from COD 1539051", "contact_space_group": "P4/nbm", "spin": "none, so any magnetic order is left out", "terminating_element": null, "segregated_element": null, "method": "Periodic cells of alternating semiconductor and contact, each with two interfaces and its own orientation of the contact, which takes the strain. The learned potential PET-MAD chose each cell's endings and arrangement. Our DFT code then relaxed all but the semiconductor's middle in r²SCAN (PAW, 480 eV). A barrier joins r²SCAN's Fermi level to the bulk's HSE06 band edges through the electrostatic potential in that middle, with spin–orbit coupling in the valence edge. It and the interface energy are means of the cell's two interfaces. The interface energy is against the bulk semiconductor and the strained contact, whose strain energy is the learned potential's, at the chemical potentials given, which are in the middle of any range that is left free, and against the pure element for any added atoms. That with no reservoir has each cell at the potentials that favour it least, of those that the two crystals allow with the difference between the two mixed elements held as given. A relaxation has settled once its forces are under 0.12 eV/Å and the next step promises under 0.03 eV, or once they are under 0.35 eV/Å and two steps have gained under 0.03 eV.", "check_against_measurements": {"summary": "This method failed its comparison with measurements on such contacts. Against 47 published barriers of cleanly laid contacts on III–V crystals, nearly all pure metals and two on an antimony-covered face, it was 0.30 eV off (root mean square), and 0.19 eV too low on average. The difference between two contacts on one crystal was 0.22 eV off, which is worse than the 0.17 eV of predicting none, though the difference between two semiconductors under one metal did beat that. These compounds, the ordered alloys and interface energies are unchecked. So these values are this method's, and aren't known to be a real contact's.", "properties": {}}, "notes": ["with one cell, the barrier is that of the arrangement found, and another search could give a different one", "every interface is clean and at 0 K; the search lets the outer 3 to 4 Å of each crystal mix, which for a reactive metal can take up most or all of the contact, as that may be only 11 Å thick", "the search is short and can miss the lowest arrangement, and the barriers have no image lowering or band bending", "the k-mesh is shifted to leave out the zone's centre, so states at a band's very edge aren't sampled; a negative barrier means that the Fermi level lies in the band, and its size is rough", "VASP supplied the band edges' small steps from the k-mesh to the true extrema, and the spin–orbit shift", "the two mixed elements' chemical potentials differ as the energies of formation of InP and GaP do, or as nearly as the contact allows", "InGaP₂ is an ordered crystal, which stands for the alloy with equal parts"], "caution": "Some of these results are doubtful; see the notes after them.", "electron_barrier_eV": 0.96, "hole_barrier_eV": 0.77, "hse06_band_gap_eV": 1.73, "interface_energy_J_per_m2": 0.59, "interface_energy_with_no_reservoir_J_per_m2": 0.76, "values_are": "means over the cells", "cells_without_a_result": 0, "barrier_standard_error_eV": 0.14, "barrier_standard_error_is": "from the 0.14 eV by which such a contact's cells usually scatter", "chemical_potentials_against_the_elements_eV": {"In": -0.35, "Ga": -0.64, "P": -0.35, "Pt": -0.42, "Pb": -0.1}, "cells": [{"contact_face": "(100)", "contact_strains_percent": [4.2, -6.2], "area_angstrom2": 80.1, "formula": "Ga20In25P44Pb39Pt13", "electron_barrier_eV": 0.96, "hole_barrier_eV": 0.77, "interface_energy_J_per_m2": 0.59, "rough_electron_barriers_at_the_semiconductors_upper_and_lower_faces_from_the_field_in_its_middle_eV": [0.89, 1.04], "k_mesh": [4, 4, 1], "largest_force_eV_per_angstrom": 0.074, "relaxation_settled": true, "thickest_mixed_layer_angstrom": 0.0, "contact_atoms": 52, "contact_atoms_over_3.6_angstrom_from_the_semiconductors": 37, "structure_from_the_learned_potential": {"lattice_angstrom": [[4.002, 8.004, 0.0], [-8.004, 4.002, 0.0], [3.726, 2.92, 43.421]], "species": ["Pb", "Pb", "Pb", "Pb", "Pb", "Pb", "Pb", "Pb", "Pt", "Pt", "Pt", "P", "P", "P", "P", "In", "In", "In", "In", "In", "P", "P", "P", "P", "P", "Ga", "Ga", "Ga", "Ga", "Ga", "P", "P", "P", "P", "P", "In", "In", "In", "In", "In", "P", "P", "P", "P", "P", "Ga", "Ga", "Ga", "Ga", "Ga", "P", "P", "P", "P", "P", "In", "In", "In", "In", "In", "P", "P", "P", "P", "P", "Ga", "Ga", "Ga", "Ga", "Ga", "P", "P", "P", "P", "P", "In", "In", "In", "In", "In", "P", "P", "P", "P", "P", "Ga", "Ga", "Ga", "Ga", "Ga", "P", "P", "P", "P", "P", "In", "In", "In", "In", "In", "Pb", "Pb", "Pt", "Pb", "Pb", "Pt", "Pb", "Pb", "Pb", "Pt", "Pt", "Pb", "Pb", "Pb", "Pb", "Pb", "Pb", "Pb", "Pb", "Pt", "Pt", "Pb", "Pb", "Pb", "Pb", "Pb", "Pb", "Pb", "Pb", "Pt", "Pt", "Pb", "Pb", "Pb", "Pb", "Pb", "Pb", "Pb", "Pb", "Pt", "Pt"], "cartesian_positions_angstrom": [[-1.42, 4.19, -14.811], [-3.601, 10.248, -14.561], [-5.978, 6.879, -14.56], [0.053, 9.163, -14.472], [1.197, 6.12, -13.811], [-2.701, 7.252, -13.467], [-4.212, 4.224, -13.074], [-0.398, 1.032, -12.994], [0.113, 3.793, -12.547], [-1.812, 9.869, -12.408], [1.227, 8.097, -11.85], [-5.769, 7.988, -11.552], [-1.941, 3.961, -11.451], [-6.359, 4.018, -11.465], [-1.007, 7.931, -11.343], [1.958, 6.144, -10.118], [-2.095, 1.859, -9.948], [-1.914, 5.946, -9.846], [-6.018, 6.106, -9.867], [-2.008, 9.992, -9.7], [-0.055, 1.982, -8.369], [-4.114, 10.016, -8.366], [-3.978, 6.015, -8.347], [0.089, 5.991, -8.316], [-3.976, 2.037, -8.244], [-3.979, 4.039, -6.983], [-4.026, 8.02, -7.04], [-0.001, 0.004, -7.044], [0.01, 3.986, -7.045], [0.003, 7.99, -7.011], [-6.008, 4.006, -5.718], [1.998, 3.991, -5.712], [2.01, 8.003, -5.708], [-1.974, 4.008, -5.704], [-2.015, 8.005, -5.724], [-2.001, 10.005, -4.164], [-6.003, 6.003, -4.164], [2.001, 6.003, -4.164], [-2.001, 2.001, -4.164], [-2.001, 6.003, -4.164], [0.0, 10.005, -2.616], [-4.002, 6.003, -2.616], [-4.002, 10.005, -2.616], [0.0, 2.001, -2.616], [0.0, 6.003, -2.616], [-4.002, 4.002, -1.308], [-4.002, 8.004, -1.308], [0.0, 0.0, -1.308], [0.0, 4.002, -1.308], [0.0, 8.004, -1.308], [-6.003, 4.002, 0.0], [2.001, 4.002, 0.0], [2.001, 8.004, 0.0], [-2.001, 4.002, 0.0], [-2.001, 8.004, 0.0], [-2.001, 10.005, 1.549], [-6.003, 6.003, 1.549], [2.001, 6.003, 1.549], [-2.001, 2.001, 1.549], [-2.001, 6.003, 1.549], [0.0, 10.005, 3.098], [-4.002, 6.003, 3.098], [-4.002, 10.005, 3.098], [0.0, 2.001, 3.098], [0.0, 6.003, 3.098], [-4.002, 4.002, 4.406], [-4.002, 8.004, 4.406], [0.0, 0.0, 4.406], [0.0, 4.002, 4.406], [0.0, 8.004, 4.406], [-6.004, 3.993, 5.719], [2.006, 4.0, 5.71], [2.001, 7.995, 5.72], [-2.001, 3.995, 5.713], [-2.0, 8.0, 5.718], [-6.0, 6.004, 7.253], [-1.99, 5.996, 7.259], [2.016, 5.992, 7.269], [-2.02, 1.997, 7.262], [-2.013, 9.997, 7.276], [-3.996, 5.997, 8.798], [-0.004, 2.01, 8.797], [0.013, 5.948, 8.817], [-0.013, 9.981, 8.824], [-4.006, 10.018, 8.852], [-4.012, 4.004, 10.105], [0.022, 7.941, 10.096], [-4.008, 7.988, 10.116], [-0.0, 0.05, 10.132], [-0.04, 3.965, 10.155], [-1.975, 7.963, 11.405], [-6.008, 4.046, 11.453], [2.005, 8.061, 11.441], [-2.047, 3.935, 11.467], [-6.03, 7.903, 11.458], [-1.393, 10.005, 12.827], [2.411, 5.972, 12.817], [-2.311, 5.993, 12.969], [-2.488, 1.973, 13.132], [-5.596, 5.968, 13.1], [-3.455, 9.364, 14.874], [-0.658, 4.274, 14.884], [-3.911, 6.229, 15.088], [1.499, 7.32, 15.302], [-4.373, 3.446, 15.672], [-1.954, 2.016, 15.823], [-7.452, 4.728, 15.977], [-1.52, 7.154, 16.27], [-5.836, 7.96, 16.317], [-4.554, 10.427, 17.283], [-2.376, 4.647, 17.248], [1.465, 8.245, 18.356], [-4.529, 6.017, 18.469], [-2.258, 9.249, 18.558], [-0.376, 3.067, 18.34], [-3.593, 3.08, 19.5], [2.409, 5.03, 19.546], [-1.196, 6.195, 19.492], [-7.296, 4.172, 19.412], [-3.35, 7.625, 20.726], [-1.416, 1.636, 20.711], [1.714, 7.224, 21.949], [-4.24, 5.205, 21.982], [-2.492, 10.048, 21.974], [-0.532, 4.054, 21.95], [-3.262, 2.205, 22.956], [-5.285, 8.182, 22.896], [-1.486, 7.061, 22.97], [0.494, 1.052, 22.886], [-4.424, 10.619, 24.113], [-2.377, 4.646, 24.198], [1.449, 8.047, 25.416], [-4.576, 5.992, 25.393], [-2.28, 9.17, 25.428], [-0.223, 3.215, 25.374], [-3.495, 3.021, 26.434], [2.388, 4.979, 26.26], [-1.341, 6.196, 26.528], [-7.179, 4.17, 26.29], [-3.578, 7.635, 27.614], [-1.231, 1.705, 27.627]]}, "structure_relaxed_in_r2scan": {"lattice_angstrom": [[4.002, 8.004, 0.0], [-8.004, 4.002, 0.0], [3.699, 2.98, 43.459]], "species": ["Pb", "Pb", "Pb", "Pb", "Pb", "Pb", "Pb", "Pb", "Pt", "Pt", "Pt", "P", "P", "P", "P", "In", "In", "In", "In", "In", "P", "P", "P", "P", "P", "Ga", "Ga", "Ga", "Ga", "Ga", "P", "P", "P", "P", "P", "In", "In", "In", "In", "In", "P", "P", "P", "P", "P", "Ga", "Ga", "Ga", "Ga", "Ga", "P", "P", "P", "P", "P", "In", "In", "In", "In", "In", "P", "P", "P", "P", "P", "Ga", "Ga", "Ga", "Ga", "Ga", "P", "P", "P", "P", "P", "In", "In", "In", "In", "In", "P", "P", "P", "P", "P", "Ga", "Ga", "Ga", "Ga", "Ga", "P", "P", "P", "P", "P", "In", "In", "In", "In", "In", "Pb", "Pb", "Pt", "Pb", "Pb", "Pt", "Pb", "Pb", "Pb", "Pt", "Pt", "Pb", "Pb", "Pb", "Pb", "Pb", "Pb", "Pb", "Pb", "Pt", "Pt", "Pb", "Pb", "Pb", "Pb", "Pb", "Pb", "Pb", "Pb", "Pt", "Pt", "Pb", "Pb", "Pb", "Pb", "Pb", "Pb", "Pb", "Pb", "Pt", "Pt"], "cartesian_positions_angstrom": [[-1.411, 4.127, -14.708], [-3.55, 10.207, -14.572], [-6.031, 6.832, -14.522], [0.04, 9.168, -14.528], [1.222, 6.156, -13.806], [-2.684, 7.254, -13.507], [-4.253, 4.268, -13.113], [-0.439, 0.988, -13.019], [0.14, 3.838, -12.342], [-1.72, 9.886, -12.41], [1.162, 8.124, -11.814], [-5.674, 8.045, -11.558], [-2.001, 3.971, -11.447], [-6.351, 4.001, -11.449], [-1.063, 7.906, -11.322], [1.933, 6.175, -10.106], [-2.07, 1.858, -9.937], [-1.932, 5.943, -9.824], [-6.006, 6.1, -9.926], [-2.005, 9.981, -9.715], [-0.029, 1.988, -8.383], [-4.112, 10.015, -8.381], [-4.0, 6.021, -8.352], [0.079, 5.99, -8.309], [-3.975, 2.036, -8.253], [-3.991, 4.038, -6.991], [-4.031, 8.022, -7.042], [0.006, 0.003, -7.054], [0.01, 3.984, -7.043], [0.001, 7.996, -7.005], [-6.01, 4.007, -5.717], [1.995, 3.991, -5.712], [2.014, 8.004, -5.714], [-1.982, 4.009, -5.71], [-2.021, 8.008, -5.725], [-2.001, 10.005, -4.164], [-6.003, 6.003, -4.164], [2.001, 6.003, -4.164], [-2.001, 2.001, -4.164], [-2.001, 6.003, -4.164], [0.0, 10.005, -2.616], [-4.002, 6.003, -2.616], [-4.002, 10.005, -2.616], [0.0, 2.001, -2.616], [0.0, 6.003, -2.616], [-4.002, 4.002, -1.308], [-4.002, 8.004, -1.308], [0.0, 0.0, -1.308], [0.0, 4.002, -1.308], [0.0, 8.004, -1.308], [-6.003, 4.002, 0.0], [2.001, 4.002, 0.0], [2.001, 8.004, 0.0], [-2.001, 4.002, 0.0], [-2.001, 8.004, 0.0], [-2.001, 10.005, 1.549], [-6.003, 6.003, 1.549], [2.001, 6.003, 1.549], [-2.001, 2.001, 1.549], [-2.001, 6.003, 1.549], [0.0, 10.005, 3.098], [-4.002, 6.003, 3.098], [-4.002, 10.005, 3.098], [0.0, 2.001, 3.098], [0.0, 6.003, 3.098], [-4.002, 4.002, 4.406], [-4.002, 8.004, 4.406], [0.0, 0.0, 4.406], [0.0, 4.002, 4.406], [0.0, 8.004, 4.406], [-6.006, 3.996, 5.714], [2.005, 4.0, 5.707], [1.998, 7.996, 5.716], [-2.003, 3.995, 5.709], [-2.003, 8.003, 5.713], [-6.005, 6.003, 7.252], [-1.995, 5.996, 7.253], [2.01, 5.991, 7.265], [-2.025, 1.996, 7.26], [-2.015, 10.0, 7.269], [-3.998, 5.999, 8.795], [-0.01, 2.007, 8.792], [0.004, 5.949, 8.808], [-0.02, 9.984, 8.82], [-4.011, 10.023, 8.843], [-4.024, 4.006, 10.108], [0.014, 7.943, 10.086], [-4.011, 7.993, 10.107], [-0.003, 0.047, 10.128], [-0.048, 3.965, 10.145], [-1.981, 7.972, 11.394], [-6.02, 4.047, 11.451], [1.995, 8.06, 11.427], [-2.051, 3.931, 11.458], [-6.032, 7.913, 11.434], [-1.366, 10.007, 12.819], [2.36, 5.976, 12.805], [-2.282, 5.99, 12.953], [-2.449, 1.961, 13.148], [-5.659, 5.983, 13.112], [-3.476, 9.368, 14.823], [-0.615, 4.281, 14.901], [-3.896, 6.224, 15.042], [1.513, 7.303, 15.335], [-4.296, 3.486, 15.628], [-1.914, 2.023, 15.845], [-7.427, 4.734, 16.012], [-1.557, 7.182, 16.272], [-5.798, 7.915, 16.296], [-4.534, 10.4, 17.261], [-2.345, 4.676, 17.264], [1.471, 8.254, 18.393], [-4.514, 6.028, 18.529], [-2.233, 9.266, 18.592], [-0.354, 3.061, 18.357], [-3.581, 3.087, 19.514], [2.405, 5.058, 19.529], [-1.16, 6.209, 19.51], [-7.244, 4.167, 19.431], [-3.353, 7.621, 20.752], [-1.407, 1.602, 20.749], [1.691, 7.174, 22.008], [-4.235, 5.176, 21.963], [-2.526, 10.08, 21.974], [-0.543, 4.092, 21.943], [-3.271, 2.176, 22.937], [-5.301, 8.156, 22.941], [-1.496, 7.093, 23.019], [0.491, 1.074, 22.906], [-4.406, 10.615, 24.13], [-2.366, 4.618, 24.184], [1.464, 8.098, 25.434], [-4.572, 6.02, 25.379], [-2.269, 9.138, 25.46], [-0.223, 3.145, 25.378], [-3.54, 3.085, 26.469], [2.336, 5.032, 26.311], [-1.318, 6.178, 26.534], [-7.15, 4.139, 26.333], [-3.603, 7.638, 27.604], [-1.239, 1.712, 27.686]]}}], "notes_on_the_results": {"notes": ["the search could add or remove atoms at the chemical potentials given, as if from a reservoir, and the interface energy includes what that gained; had the two crystals been their only source, with pure elements left over or the alloy's proportions shifted, the same cells would give 0.76 J/m², or less if those elements reacted in turn", "along (001) this ordered alloy is a stack of pure planes, and the search tried only three of each face's four endings, so which parent compound's layer meets the contact, and a surplus of up to a plane, may come from that limit or from only a slight preference"]}, "run_times": ["structure search with the learned potential PET-MAD, 3 runs (139 to 143 atoms): 655 to 869 s each on 16 vCPUs (AMD EPYC).", "r²SCAN relaxation in our DFT code (141 atoms): 160 s on 16 vCPUs (AMD EPYC).", "r²SCAN single point in our DFT code (141 atoms): 898 s on 60 vCPUs (AMD EPYC)."]}